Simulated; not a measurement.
{"formula": "Ce(AsO4)Br", "space_group": "C2/m", "property": "effective masses", "method": {"name": "r²SCAN without spin–orbit coupling or phonons, as the bare bands' conductivity masses, averaged over each edge's carriers at 300 K", "program": "The DFT code and BoltzTraP2 26.3.1"}, "notes": ["A carrier's mass is the harmonic mean over directions.", "The distance to the next band is the least at one k-point, among the states within 0.1 eV of the edge.", "A density-of-states mass gives the effective density of states at 300 K, and can lie under the conductivity mass where a band isn't parabolic.", "Values are capped at 50 mₑ. A heavier mass is only rough, and the interpolation's noise can make it far too light.", "Coordinates of k are in the reciprocal axes of the conventional cell."], "caution": "Some of these results are doubtful; see the notes after them.", "values": {"electron_mass_mₑ": "over 50", "electron_masses_by_direction_mₑ": {"at 4° from c": 43, "along b": "over 50", "at 4° from the normal to the bc plane": "over 50"}, "electron_density_of_states_mass_mₑ": 32, "effective_density_of_conduction_states_at_300_K_per_cm3": 4.6e+21, "conduction_bottom_at": "Γ", "distance_to_the_next_conduction_band_eV": 0.0, "hole_mass_mₑ": 1.3, "hole_masses_by_direction_mₑ": {"along c": 0.44, "normal to the bc plane": "over 50", "along b": "over 50"}, "hole_density_of_states_mass_mₑ": 9.0, "effective_density_of_valence_states_at_300_K_per_cm3": 6.8e+20, "valence_top_at": "zone-boundary point k = (1, 0, 0)", "distance_to_the_next_valence_band_eV": 0.4}, "structure": {"cell": {"a": 10.323, "b": 7.041, "c": 6.756, "beta": 105.21}, "sites": [["Ce", "4i", 0.2443, 0, 0.1459], ["As", "4i", 0.3654, 0, 0.7342], ["O", "4i", 0.2901, 0, 0.4833], ["O", "4i", 0.4681, 0, 0.2217], ["O", "8j", 0.1908, 0.3169, 0.1447], ["Br", "4i", 0.0183, 0, 0.7585]], "relaxed_in": "r²SCAN", "starting_structure": "a calculated one from the Alexandria database"}, "ground_state": {"method": "r²SCAN", "program": "dft", "energy_above_hull_meV_per_atom": 0, "magnetic_order": "none"}, "notes_on_the_results": {"notes": ["Electrons, whose edge lies at Γ: 42.6 mₑ at 4° from c, 110 along b and 150 at 4° from the normal to the bc plane, with a harmonic mean of 76. Their density-of-states mass, with all bands and valleys, is 32.4 mₑ. At the edge's own wavevector, the next band lies 0.10 eV higher. Among the states within 0.1 eV of the edge, that vertical distance falls to zero.", "The valence band comes within 0.02 eV of its top at Γ too.", "Holes, whose edge lies at the zone-boundary point k = (1, 0, 0): 0.44 mₑ along c, 110 normal to the bc plane and 4400 along b, with a harmonic mean of 1.31. Their band comes within 0.02 eV of that edge at Γ, where the gap counts as direct. Their density-of-states mass, with all bands and valleys, is 8.98 mₑ. At the edge's own wavevector, the next band lies 0.53 eV lower. Among the states within 0.1 eV of the edge, that vertical distance falls to about 0.40 eV.", "HSE06 puts the conduction bottom at zone-boundary point k = (1, 0, 0), so the electrons' masses may differ from these.", "With spin–orbit coupling the conduction bottom is at the zone-boundary point k = (1, 0, 0), so the electrons' masses may differ from these.", "The gap of these bands, 0.63 eV, is well under HSE06's with spin–orbit coupling, 1.38, so their edges may be other states than the real ones, or have other shapes.", "The conduction band may be cerium's 4f, which r²SCAN misplaces.", "The remaining notes are on the crystal's structure and ground state.", "At its size, the gap in r²SCAN is typically 20 to 40% too narrow, by our tests, and can be under half the real one."], "on_the_method": {"known_error": "We have no test on bands as narrow as its electrons', whose masses depend strongly on the functional, and whose real carriers often hop as small polarons."}}, "run_times": {"this_property": ["r²SCAN single point with band energies, 5 runs (14 atoms, 100 k-points): from 6 s (bands at 72 k-points) to 31 s (bands at 320 k-points) on 16 vCPUs, summing to 93 s.", "r²SCAN single point with band energies (14 atoms, 100 k-points, bands at 2 k-points): 25 s on 4 vCPUs (Intel Xeon).", "BoltzTraP2, band interpolation and Boltzmann transport (14 atoms, 16 bands, 588 irreducible k-points): 20 s on 4 vCPUs (AMD EPYC).", "Together these used 28 vCPU-minutes."]}}